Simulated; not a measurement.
{"formula": "NbNiGa", "space_group": "F-43m", "property": "spin–orbit splittings at the band edges", "method": {"name": "r²SCAN with spin–orbit coupling", "program": "dft", "known_error": "In our tests on 11 semiconductors with no atom heavier than tellurium, r²SCAN's split-off energies were typically 5% under the measured ones (in Carrier and Wei, arXiv:cond-mat/0403409), while its gaps are usually too narrow, and its spin splittings have had only one test against measurement (Sakano et al., arXiv:1205.3005)."}, "notes": ["The bands, and so the gap, were made self-consistent with spin–orbit coupling, with no atom moved.", "The remaining notes are on the crystal's structure and ground state.", "In an intermetallic compound, boride, carbide or silicide of a transition metal, the gap in r²SCAN can be too wide as well as too narrow."], "values": {"r²SCAN_gap_without_the_coupling_eV": 0.33, "r²SCAN_gap_with_the_coupling_eV": 0.28, "valence_top_at": "X", "conduction_bottom_at": "X", "valence_spin_splitting_meV": 0, "valence_spin_splitting_coefficient_α_eV_Å": "under 0.05", "conduction_spin_splitting_meV": 0, "conduction_spin_splitting_coefficient_α_eV_Å": "under 0.05"}, "structure": {"cell": {"a": 5.71}, "sites": [["Nb", "4a", 0, 0, 0], ["Ni", "4c", 0.25, 0.25, 0.25], ["Ga", "4b", 0.5, 0.5, 0.5]], "relaxed_in": "r²SCAN", "starting_structure": "a calculated one from the Alexandria database"}, "ground_state": {"method": "r²SCAN", "program": "dft", "energy_above_hull_meV_per_atom": 0, "magnetic_order": "none"}, "notes_on_the_results": {"notes": ["Without the coupling, neither edge is a threefold level that lies clear of the other bands, so no split-off energy is given.", "Spins at the valence edge: the band's two branches lie within 1 meV of each other. Near X they have no splitting that is linear in k, or one with a coefficient under 0.05 eV Å.", "Spins at the conduction edge: the band's two branches lie within 1 meV of each other. Near X they have no splitting that is linear in k, or one with a coefficient under 0.05 eV Å."]}, "run_times": {"this_property": ["r²SCAN+SOC single point with band energies (3 atoms, 7×7×7 k-mesh, with a search for the band edges over many further k-points): 11 s on 4 vCPUs (AMD EPYC)."]}}